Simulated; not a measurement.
{"guest": "P", "face": "RuAl(110)", "about": "P in place of Al, from the face inwards. That bears on whether it gathers at the face of a growing film of RuAl, or is buried in it. The face was cut from the crystal with a = 2.99 Å, with Al and Ru outermost. In r²SCAN+rVV10 a thinner clean slab has a lower magnetic state, which isn't used.", "method": "Plane-wave PAW DFT in VASP 6.6.1, with its usual datasets at 450 eV. rev-vdW-DF2 made the structures, from the proposals of the learned potential PET-MAD. RPBE, BEEF-vdW and r²SCAN+rVV10 are single points on those, with all lengths scaled to each one's own lattice. The face is an ideal one, in a small cell with no other defect, and energies are electronic unless they say otherwise. The slab is Al36Ru36, 10.6 Å thick with its lowest 24 atoms held, in a cell of 0.76 nm² by 24.1 Å. Its k-mesh is 3×3 for structures and 4×4 shifted for energies, which are extrapolated from a Gaussian smearing of 0.2 eV, and have a dipole correction. The slab's runs have no spin, and each state was tested for a magnet from one start in rev-vdW-DF2. Against rev-vdW-DF2's, lengths are +1.0% in RPBE, +0.6% in BEEF-vdW, -0.4% in r²SCAN+rVV10. The guest is counted from PH3 less 3/2 H2, in the gas, and the atom that it replaces from solid Al, which needn't be in equilibrium with this compound.", "search": "One Al atom was replaced in each of 3 of its planes. At each site, PET-MAD relaxed 32 starts up to 1.5 Å off the site, and DFT the lowest one or two that stayed within 2.4 Å of it and left the other atoms on theirs. Any structure in which whole planes of the film had slid was set aside, even if lower, since these values are for the unfaulted film. The guest may be lower between the atoms, on top of the face, or where a neighbour has filled the site, none of which is sought here, and nor is any barrier.", "known_errors": ["Our check against measurements, mostly quoted ones, had only lone atoms in pure metals, with no halogen and only two on a lattice site. It added the interstitials' zero-point energies. For the deepest H's energy against the enthalpy of solution in the bulk, in 14 cases (H), rev-vdW-DF2 was off by a mean 0.11 eV (24% of their mean size), and by 21% in the changes between them, which met our mark. The first figure is 42% in RPBE, 52% in BEEF-vdW and 23% in r²SCAN+rVV10. For the face's state against the deepest, beside the enthalpy of segregation, in 15 cases (C, S, Si and H), rev-vdW-DF2 was off by a mean 0.29 eV (23% of their mean size), and by 56% in the changes between them, which missed our mark. The first figure is 25% in RPBE, 25% in BEEF-vdW and 30% in r²SCAN+rVV10. Those on a lattice site were off by 0.70 eV (50%) and 0.75 eV (79%), against measurements that we had marked beforehand as weak.", "In random samples, the differences between a case's states and tops moved by a mean 0.01 eV (1% of their mean size) and at most 0.10 eV, in 174 cases, with two more k-points each way in rev-vdW-DF2. Lone atoms' formation energies then moved by a mean 0.01 eV (1% of their mean size) and at most 0.14 eV, in 171 cases. The Bader charges' grid wasn't tested.", "Our DFT code, a second code with its own datasets, differed on the energies between states and tops by a mean 0.02 eV (1% of their mean size) and at most 0.14 eV, in 122 cases, and in r²SCAN+rVV10 by a mean 0.02 eV (1% of their mean size) and at most 0.15 eV, in 122 cases. It didn't repeat the formation energies.", "On lattice sites, a larger slab moved those differences in rev-vdW-DF2 by a mean 0.11 eV (13% of their mean size) and at most 0.53 eV, in 18 cases, and the formation energies by a mean 0.09 eV (5% of their mean size) and at most 0.59 eV, in 20 cases.", "Between the atoms, a larger slab moved those differences in rev-vdW-DF2 by a mean 0.08 eV (4% of their mean size) and at most 0.37 eV, in 9 cases, and the formation energies by a mean 0.05 eV (4% of their mean size) and at most 0.20 eV, in 9 cases.", "With three times the starts, on the same potential, 1 of 119 states and 1 of 15 tops were new or over 0.05 eV lower."], "sites": [{"site_under_the_outermost_atoms_Å": 0.0, "the_guest_lies": "in the site", "formation_energy_eV": {"rev-vdW-DF2": -0.99, "RPBE": -0.57, "BEEF-vdW": -0.83, "r²SCAN+rVV10": -0.96, "range": "0.42 eV, 50% of their mean size", "signs": "agree"}, "energy_over_that_at_4.2_Å_eV": {"rev-vdW-DF2": -0.54, "RPBE": -0.63, "BEEF-vdW": -0.62, "r²SCAN+rVV10": -0.65, "range": "0.11 eV, 18% of their mean size", "signs": "agree"}, "in_rev-vdW-DF2": {"move_off_the_site_Å": 0.19, "height_over_the_clean_face's_outermost_atoms_Å": -0.19, "nearest_neighbours_Å": {"Ru": [2.41, 2.41, 2.46, 2.46, 2.47, 2.47], "Al": [2.93, 2.93]}, "bader_charge_e": -0.24, "largest_move_of_a_film_atom_Å": 0.14, "it_and_its_neighbours_Å": "P 0.00 0.00 -0.19; Ru 0.49 -1.38 -2.10; Ru -0.49 1.38 -2.10; Ru 2.36 -0.70 -0.03; Ru -2.36 0.70 -0.03; Ru -1.41 -2.02 -0.03; Ru 1.41 2.02 -0.03; Al 2.03 0.72 -2.17; Al -2.03 -0.72 -2.17"}}, {"site_under_the_outermost_atoms_Å": 2.1, "the_guest_lies": "in the site", "formation_energy_eV": {"rev-vdW-DF2": -0.49, "RPBE": 0.05, "BEEF-vdW": -0.2, "r²SCAN+rVV10": -0.3, "range": "0.54 eV, 208% of their mean size", "signs": "differ"}, "energy_over_that_at_4.2_Å_eV": {"rev-vdW-DF2": -0.03, "RPBE": -0.01, "BEEF-vdW": 0.01, "r²SCAN+rVV10": 0.01, "range": "0.04 eV, of values near zero", "signs": "too near zero to tell"}, "in_rev-vdW-DF2": {"move_off_the_site_Å": 0.07, "height_over_the_clean_face's_outermost_atoms_Å": -2.19, "nearest_neighbours_Å": {"Ru": [2.43, 2.43, 2.44, 2.44, 2.51, 2.51, 2.51, 2.51]}, "bader_charge_e": -0.11, "largest_move_of_a_film_atom_Å": 0.2, "it_and_its_neighbours_Å": "P 0.00 0.00 -2.19; Ru -0.47 1.29 -0.18; Ru 0.47 -1.29 -0.18; Ru 0.48 -1.36 -4.15; Ru -0.48 1.36 -4.15; Ru -2.41 0.68 -2.13; Ru 2.41 -0.68 -2.13; Ru 1.45 2.04 -2.14; Ru -1.45 -2.04 -2.14"}}, {"site_under_the_outermost_atoms_Å": 4.2, "the_guest_lies": "in the site", "formation_energy_eV": {"rev-vdW-DF2": -0.45, "RPBE": 0.06, "BEEF-vdW": -0.21, "r²SCAN+rVV10": -0.31, "range": "0.51 eV, 198% of their mean size", "signs": "differ"}, "in_rev-vdW-DF2": {"move_off_the_site_Å": 0.02, "height_over_the_clean_face's_outermost_atoms_Å": -4.23, "nearest_neighbours_Å": {"Ru": [2.47, 2.47, 2.49, 2.49, 2.49, 2.49, 2.5, 2.5]}, "bader_charge_e": -0.17, "largest_move_of_a_film_atom_Å": 0.12, "it_and_its_neighbours_Å": "P 0.00 0.00 -4.23; Ru 0.48 -1.36 -2.22; Ru -0.48 1.36 -2.22; Ru 2.40 -0.67 -4.23; Ru -2.40 0.67 -4.23; Ru -1.44 -2.03 -4.23; Ru 1.44 2.03 -4.23; Ru -0.48 1.36 -6.27; Ru 0.48 -1.36 -6.27"}}], "run_times": ["rev-vdW-DF2 single points on a crystal at several volumes in VASP, 2 runs (1 to 2 atoms): 364 to 379 s each on 16 vCPUs (AMD EPYC).", "RPBE single points on a crystal at several volumes in VASP, 2 runs (1 to 2 atoms): 19 to 29 s each on 16 vCPUs (AMD EPYC).", "BEEF-vdW single points on a crystal at several volumes in VASP, 2 runs (1 to 2 atoms): 347 to 378 s each on 16 vCPUs (AMD EPYC).", "r²SCAN+rVV10 single points on a crystal at several volumes in VASP, 2 runs (1 to 2 atoms): 96 to 100 s each on 16 vCPUs (AMD EPYC).", "a search with the learned potential PET-MAD, 4 runs (72 atoms): 50 to 59 s each on 16 vCPUs (AMD EPYC, Intel Xeon).", "rev-vdW-DF2 relaxation of a slab in VASP, with the learned potential PET-MAD choosing the steps, 5 runs (72 atoms): 670 to 1,164 s each on 16 vCPUs (AMD EPYC, Intel Xeon).", "rev-vdW-DF2 single point on a slab in VASP, with Bader's charges by critic2, 4 runs (72 atoms): 677 to 922 s each on 16 vCPUs (AMD EPYC, Intel Xeon).", "RPBE, BEEF-vdW and r²SCAN+rVV10 single points on a slab in VASP, 4 runs (72 atoms): 2,351 to 4,276 s each on 16 vCPUs (AMD EPYC, Intel Xeon).", "rev-vdW-DF2 test for spin in VASP, 4 runs (72 atoms): 1,396 to 7,736 s each on 16 vCPUs (AMD EPYC, Intel Xeon).", "rev-vdW-DF2 relaxation of a molecule, and its single points in four functionals, in VASP, 2 runs (2 to 4 atoms): 132 to 197 s each on 16 vCPUs (AMD EPYC)."]}